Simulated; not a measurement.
{"formula": "Li3Cr2PaSe6", "space_group": "C2/m", "property": "electric field gradients and quadrupole couplings", "method": {"name": "r²SCAN", "program": "dft", "known_error": "In our tests on 74 crystals, none a known magnet or with a U, 83 quadrupole couplings lay typically 10% from the measured ones, but small ones can be far off, and in four salts with nearly degenerate d orbitals Fe's Mössbauer splittings were mostly 1.6 to 3 times too large."}, "notes": ["The gradients are for atoms at rest. Vzz is the tensor's principal value of largest size. A coupling is the size of eQVzz/h, for the isotope's tabulated quadrupole moment Q (Stone, IAEA, INDC(NDS)-0833, 2021). A site's number counts its element's sites in the structure's order.", "Spin–orbit coupling is left out, which can move the gradients at and beside Pa. In our tests it moved some heavy elements' by next to nothing, and Bi's in Bi₂Se₃ by over half.", "The gradients are those of the magnetic state, whose order, uneven filling of the orbitals or slight distortion can give a site a gradient or an asymmetry that the structure's symmetry forbids. Where it makes a site's atoms differ, the largest is given. An NQR line leaves out the hyperfine field of that order, which would split it.", "The remaining notes are on the crystal's structure and ground state.", "Few compounds of Pa have been made, so a missing competing phase is likelier than usual.", "A partly filled 5f shell has several states in r²SCAN, and a calculation can end in one that is up to 0.1 eV per atom above the lowest, with another gap and another ranking of the magnetic orders.", "r²SCAN puts the filled 5f levels of protactinium too high and the empty ones too low, which can close a gap, and then makes its magnetic order unreliable.", "Without a U, r²SCAN can turn an insulating sulfide or selenide with moments into a metal, as r²SCAN did GaV₄S₈ in our tests, though most such metals had no gap in HSE06 either.", "r²SCAN can give a metal moments that are too large, or that the real one lacks, and can choose the wrong order.", "r²SCAN puts the magnetic metals Cr, Fe and Co too low in energy beside many of their compounds, so this crystal's energy above the hull may be too high."], "caution": "Some of these results are doubtful; see the notes after them.", "structure": {"cell": {"a": 6.653, "b": 11.529, "c": 6.798, "beta": 108.93}, "sites": [["Li", "2a", 0, 0, 0], ["Li", "4g", 0, 0.3336, 0], ["Cr", "4h", 0, 0.1668, 0.5], ["Pa", "2d", 0, 0.5, 0.5], ["Se", "4i", 0.2305, 0, 0.7411], ["Se", "8j", 0.2449, 0.1748, 0.2599]], "relaxed_in": "r²SCAN", "starting_structure": "a calculated one from the Alexandria database"}, "values": {"sites": {"Li1": {"Vzz_1e21_V_per_m2": -0.05, "asymmetry": 0.5, "Vzz_axis": "towards a neighbouring Se", "isotope": "7Li", "quadrupole_coupling_size_MHz": 0.047, "highest_NQR_line_MHz": 0.025}, "Li2": {"Vzz_1e21_V_per_m2": 0.03}, "Cr": {"Vzz_1e21_V_per_m2": -0.27, "asymmetry": 0.42, "isotope": "53Cr", "quadrupole_coupling_size_MHz": 0.993, "highest_NQR_line_MHz": 0.511}, "Pa": {"Vzz_1e21_V_per_m2": null}, "Se1": {"Vzz_1e21_V_per_m2": -11.1, "asymmetry": 0.17}, "Se2": {"Vzz_1e21_V_per_m2": -11.0, "asymmetry": 0.19}}}, "ground_state": {"method": "r²SCAN", "program": "dft", "energy_above_hull_meV_per_atom": 18, "magnetic_order": "ferromagnetic", "kind_of_order_is_decided_in_this_method": false}, "notes_on_the_results": {"notes": ["In 10²¹ V/m², Vzz comes out as +2.29 (asymmetry 0.02) at Pa. That isn't given as a value, since the f shell may be partly filled, and this calculation can't be relied on for which of its orbitals are filled.", "At Cr, Se1 and Se2, a coarser mesh of k-points may change the gradient by up to a quarter, or by 0.04 × 10²¹ V/m² where it is small.", "At Li2 the asymmetry comes out as 0.50, with Vzz at 81° to its shortest bond (to Se), and 7Li's coupling and highest NQR line as 0.026 and 0.014 MHz. Only Vzz is given as a value, and it shows only that the gradient is near zero, since in a metal so small a one may be mostly the k-mesh's noise.", "The remaining notes are on the crystal's structure and ground state.", "The ground state's moments on protactinium are the spins alone, without the orbital moments that spin–orbit coupling brings. The real moments on protactinium, and their order, may be quite different, or they may vanish.", "The magnetic order is undecided, since the lowest states are too close to rank with confidence."]}, "run_times": {"this_property": ["r²SCAN single point with electric field gradients, 2 runs (12 atoms, spin-polarised): 73 s (448 k-points) and 3.1 min (900 k-points) on 16 vCPUs (Intel Xeon)."]}}